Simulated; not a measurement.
{"formula": "Cr3N2", "space_group": "I4/mmm", "property": "orbital make-up of the electronic states", "method": {"name": "r²SCAN, with Löwdin's projections of the states", "program": "our DFT code", "known_error": "In our tests on 61 crystals, our DFT code and VASP agreed within 0.05 eV on a centre and 1 point on a share nine times in ten, but another choice of orbitals often changes a share by 10 to 60% of itself, and typically moves a centre by 0.1 eV, or by 0.3 for an early metal's d and 0.7 for a metal's p."}, "notes": ["Our DFT code projects the states on free atoms' orbitals, made orthogonal by Löwdin's method, and our own script averages over energy, so counts and shares are approximate.", "A shell's centre is the mean energy of the middle 80% of its filled states, over all its element's atoms, and its marks are the means around their 10% and 90% points. Its count includes its share of the bonds, so a formally empty shell has one too.", "What a shell has below the lowest energy that is counted, as in the 2s bands of N, O and F, is left out, so its count can be short.", "Energies are from the Fermi level, and states are counted down to −12 eV. A shell may have gaps between its marks, so its centre is a mean and needn't be a level. Weight in a distant band can pull a mark far out, and the centre too.", "Densities of states are of both spins, and are converged to about 5%, except beside narrow peaks and in dips. Those at the Fermi level are averaged over about 0.1 eV, so beside a steep edge they take in its tail.", "The rest of the states lies in shells that aren't named, such as most elements' outer s, or in no orbital, as between the atoms. Most metals' empty p shells aren't projected on, so their neighbours' counts and shares take in part of that weight.", "The remaining notes are on the crystal's structure and ground state.", "r²SCAN can give a metal moments that are too large, or that the real one lacks, and can choose the wrong order.", "r²SCAN puts the magnetic metals Cr, Fe and Co too low in energy beside many of their compounds, so this crystal's energy above the hull may be too high."], "values": {"filled_shells": {"Cr 3d": {"electrons_per_atom": 4.6, "centre_eV": -2.63, "lower_mark_eV": -5.9, "upper_mark_eV": -0.9}, "N 2p": {"electrons_per_atom": 4.2, "centre_eV": -5.1, "lower_mark_eV": -7.1, "upper_mark_eV": -1.8}}, "states_at_the_fermi_level_per_eV_per_atom": 0.1, "mean_states_per_eV_per_atom_in_ranges_from_the_fermi_level": {"−1.5 to 0 eV": 0.72, "−0.3 to 0 eV": 0.11, "0 to 0.3 eV": 0.19, "0 to 1.5 eV": 0.45}, "shares_at_the_fermi_level_percent": {"Cr 3d": 82, "N 2p": 11, "the rest": 7}, "states_at_the_fermi_level_per_eV_per_atom_of_its_element": {"Cr 3d": 0.14, "N 2p": 0.028}}, "structure": {"cell": {"a": 2.926, "c": 11.628}, "sites": [["Cr", "2a", 0, 0, 0], ["Cr", "4e", 0, 0, 0.3431], ["N", "4e", 0, 0, 0.1688]], "relaxed_in": "r²SCAN", "starting_structure": "a calculated one from the Alexandria database"}, "ground_state": {"method": "r²SCAN", "program": "our DFT code", "energy_above_hull_meV_per_atom": 83, "magnetic_order": "ferrimagnetic"}, "notes_on_the_results": {"notes": ["Within 1.5 eV of the Fermi level the density of states, per eV and atom and averaged over about 0.1 eV, is highest (1.34) at −0.90 eV. It stays above half of that from −2.03 to −0.63 eV, which reaches beyond those 1.5 eV. Within 1.5 eV of the Fermi level it is lowest (0.097) at −0.05 eV."]}, "run_times": {"this_property": ["Our DFT code, r²SCAN single point with density of states (5 atoms, 12×12×12 k-mesh, 23×23×23 k-mesh for the density of states, spin-polarised): 26 s on 16 vCPUs (AMD EPYC)."]}}